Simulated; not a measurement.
{"material": "PbZr₀.₇₅Ge₀.₂₅O₃/Ba₀.₅Pb₀.₅Hf₀.₅Ti₀.₅O₃ on Ba₀.₅Pb₀.₅Hf₀.₅Ti₀.₅O₃(001)", "family": "junctions of perovskite oxides", "design": {"substrate": "Ba0.5Pb0.5Hf0.5Ti0.5O3", "face": "001", "first": "PbZr0.75Ge0.25O3", "second": "Ba0.5Pb0.5Hf0.5Ti0.5O3"}, "junction": "PbZr₀.₇₅Ge₀.₂₅O₃/Ba₀.₅Pb₀.₅Hf₀.₅Ti₀.₅O₃ on Ba₀.₅Pb₀.₅Hf₀.₅Ti₀.₅O₃(001)", "structure": "perovskite", "substrate": "Ba₀.₅Pb₀.₅Hf₀.₅Ti₀.₅O₃", "face": "(001)", "method": {"program": "dft", "version": "0.2.0 for most permittivities and relaxations of superlattices", "settings": "PAW at 520 eV. Each layer is relaxed in r²SCAN as a strained bulk crystal. Its band edges are those of a dielectric-dependent hybrid, which is PBE0 with its share of exact exchange set once to the inverse of the layer's electronic permittivity in r²SCAN. r²SCAN adds the shifts from a finer k-mesh and from spin–orbit coupling. The potentials at the atoms of an r²SCAN superlattice line up the two layers, whose middles are held while the interfaces relax, and the barriers are the mean of its two interfaces'."}, "check_against_measurements": {"summary": "The barrier for holes was compared with five measured junctions (Schafranek et al., 2011; Treske et al., 2015; Baniecki et al., 2017; Kim et al., 2019; Hoffmann et al., 2026), which are too few for a verdict. Two of the five are photoemission values that their authors think 0.3 and 0.4 eV too small, and two more junctions were left out since laboratories disagree. Its mean error was 0.58 eV in a value, more than the measured values' mean size of 0.34 eV, and 0.43 eV in a change between two junctions, which beats predicting no change (0.73 eV) only through one of the five. Two barriers calculated as 1.1 eV were measured as 0.16 and 0.30 eV, and one calculated as −0.54 eV as 0.15 eV. HSE06, which hadn't been chosen beforehand, did better on the same five, with 0.37 eV in a value and 0.16 eV in a change. The barrier for electrons did worse than predicting no change, with a mean error of 1.2 eV on six junctions, whose values were derived from valence offsets and gaps, or from tunnelling fits that their authors call underestimates (Kim et al., 2017 and 2019; Cho et al., 2021). Alloys and the gaps are unchecked.", "properties": {"barrier for holes": {"bar": "missed, with too few cases, an error in a change of 0.43 eV, against a bar of 0.35 and 0.73 for predicting no change, and an error in a value of 0.58 eV, against a bar of 0.17", "least_change_taken_as_resolved": "0.75 eV"}}, "failed": {"barrier for electrons": "an error in a change of 0.83 eV, against a bar of 0.13 and 0.27 for predicting no change"}}, "warnings": "An alloy is one small ordered cell, the interfaces are undoped, and the atoms don't vibrate. Whether a layer could be grown, or would relax its strain, separate or take another structure, is untested. Each bulk layer keeps a centre of inversion, so a ferroelectric is calculated unpolarised. The superlattice's free planes can polarise. In five junctions with a titanate, barring their moves in the plane changed the r²SCAN line-up by up to 0.05 eV. Relaxed in the DFT code's r²SCAN, eleven alloys' lattice constants lay from 0.1% below to 0.8% above the interpolated ones, so an alloy's strains can be out by that much. Two B cations in equal amounts are in rock-salt order, whose gap may be far from a random alloy's. The layers share an AO plane at one interface and a BO₂ plane at the other, and the barriers are the mean of the two. Those planes leave no charge even where the cations' valences differ, so any electron gas is left out.", "definitions": "The barrier for electrons is the second layer's conduction edge less the first's, and that for holes is the first's valence edge less the second's. Of the four methods, the last is the result, and the only one that the check against measurements speaks of. The substrate only sets the lattice in the plane. Strain is positive under tension, against a lattice that in an alloy is interpolated linearly between calculated ones.", "barriers_from_the_first_layer_into_the_second_eV": {"r²SCAN": {"electrons": -0.474, "holes": 0.375}, "HSE06": {"electrons": -0.182, "holes": 0.37}, "dielectric-dependent hybrid": {"electrons": -0.214, "holes": 0.389}, "that hybrid with spin–orbit coupling": {"electrons": 0.095, "holes": 0.374}}, "calculated_alignment": "between straddling and staggered, as one barrier is under 0.1 eV", "layers": [{"material": "PbZr₀.₇₅Ge₀.₂₅O₃", "is_an_ordered_model_of_an_alloy": true, "strains_along_the_cell_vectors_in_the_plane_percent": [-0.14, -0.14], "principal_strains_in_the_plane_percent": [-0.14, -0.14], "strain_along_the_growth_percent": 0.74, "mean_bonds_A": {"Zr–O": 2.098, "Ge–O": 1.941}, "mean_B_O_B_angles_degrees": {"in the plane": 163.0, "across the plane": 166.1}, "electronic_permittivity_r2scan": 5.96, "share_of_exact_exchange": 0.168, "orbitals_of_the_edges_r2scan": {"valence": {"O 2p": 0.762, "Pb 6s": 0.23}, "conduction": {"O 2s": 0.143, "O 2p": 0.049, "Zr 4s": 0.009, "Zr 5s": 0.006, "Zr 4d": 0.038, "Pb 6p": 0.755}}, "gap_eV": {"r²SCAN": 2.769, "HSE06": 3.345, "dielectric-dependent hybrid": 3.46, "that hybrid with spin–orbit coupling": 3.122}, "structure_before_relaxing_A": {"symbols": ["O", "O", "O", "O", "O", "O", "O", "O", "O", "O", "O", "O", "Zr", "Zr", "Zr", "Ge", "Pb", "Pb", "Pb", "Pb"], "cell": [[5.734, 0.0, 0.0], [0.0, 5.734, 0.0], [0.0, 0.0, 8.126795]], "positions": [[1.29015, 1.57685, -0.20318], [4.15715, 1.29015, 0.20318], [1.57685, 4.44385, -0.20318], [4.44385, 4.15715, 0.20318], [0.286685, 0.0, 2.031699], [2.580315, 2.867, 2.031699], [1.29015, 1.57685, 4.266578], [4.15715, 1.29015, 3.860217], [1.57685, 4.44385, 4.266578], [4.44385, 4.15715, 3.860217], [-0.286685, 0.0, 6.095097], [3.153685, 2.867, 6.095097], [0.0, 0.0, 0.0], [2.867, 2.867, 0.0], [0.0, 0.0, 4.063398], [2.867, 2.867, 4.063398], [2.867, 0.0, 2.031699], [0.0, 2.867, 2.031699], [2.867, 0.0, 6.095097], [0.0, 2.867, 6.095097]]}, "structure_after_relaxing_A": {"symbols": ["O", "O", "O", "O", "O", "O", "O", "O", "O", "O", "O", "O", "Zr", "Zr", "Zr", "Ge", "Pb", "Pb", "Pb", "Pb"], "cell": [[5.734, 0.0, 0.0], [0.0, 5.734, 0.0], [0.001438, -0.053875, 8.18047]], "positions": [[1.117959, 1.704841, 7.982798], [3.96309, 1.103292, 0.036898], [1.772348, 4.576832, 8.143573], [4.617479, 3.975284, 0.197673], [0.205097, 0.146369, 2.055428], [2.693861, 2.689439, 2.152365], [1.520987, 1.455976, 4.28733], [4.263156, 1.505851, 4.058433], [1.472282, 4.174273, 4.122037], [4.214451, 4.224149, 3.89314], [5.530341, -0.200244, 6.125042], [3.041577, 2.990685, 6.028106], [-0.0, 0.0, 0.0], [2.867, 2.867, 0.0], [0.000719, -0.026938, 4.090235], [2.867719, 2.840062, 4.090235], [2.837012, 0.076081, 2.103025], [0.026684, 2.833296, 2.150202], [2.898426, -0.129957, 6.077445], [-0.025246, 2.846828, 6.030268]]}}, {"material": "Ba₀.₅Pb₀.₅Hf₀.₅Ti₀.₅O₃", "is_an_ordered_model_of_an_alloy": true, "strains_along_the_cell_vectors_in_the_plane_percent": [0.0, 0.0], "principal_strains_in_the_plane_percent": [0.0, 0.0], "strain_along_the_growth_percent": 0.21, "mean_bonds_A": {"Hf–O": 2.083, "Ti–O": 1.976}, "mean_B_O_B_angles_degrees": {"in the plane": 178.7, "across the plane": 174.8}, "electronic_permittivity_r2scan": 5.74, "share_of_exact_exchange": 0.174, "orbitals_of_the_edges_r2scan": {"valence": {"O 2p": 0.785, "Pb 6s": 0.21}, "conduction": {"O 2p": 0.006, "Hf 5d": 0.197, "Ti 3d": 0.754, "Pb 6p": 0.038}}, "gap_eV": {"r²SCAN": 2.669, "HSE06": 3.533, "dielectric-dependent hybrid": 3.635, "that hybrid with spin–orbit coupling": 3.591}, "structure_before_relaxing_A": {"symbols": ["O", "O", "O", "O", "O", "O", "O", "O", "O", "O", "O", "O", "Hf", "Ti", "Ti", "Hf", "Ba", "Pb", "Ba", "Pb"], "cell": [[5.734, 0.0, 0.0], [0.0, 5.734, 0.0], [0.0, 0.0, 8.108]], "positions": [[1.29015, 1.57685, -0.202728], [4.15715, 1.29015, 0.202728], [1.57685, 4.44385, -0.202728], [4.44385, 4.15715, 0.202728], [0.286661, 0.0, 2.027], [2.580339, 2.867, 2.027], [1.29015, 1.57685, 4.256728], [4.15715, 1.29015, 3.851272], [1.57685, 4.44385, 4.256728], [4.44385, 4.15715, 3.851272], [-0.286661, 0.0, 6.081], [3.153661, 2.867, 6.081], [0.0, 0.0, 0.0], [2.867, 2.867, 0.0], [0.0, 0.0, 4.054], [2.867, 2.867, 4.054], [2.867, 0.0, 2.027], [0.0, 2.867, 2.027], [2.867, 0.0, 6.081], [0.0, 2.867, 6.081]]}, "structure_after_relaxing_A": {"symbols": ["O", "O", "O", "O", "O", "O", "O", "O", "O", "O", "O", "O", "Hf", "Ti", "Ti", "Hf", "Ba", "Pb", "Ba", "Pb"], "cell": [[5.734, 0.0, 0.0], [0.0, 5.734, 0.0], [0.024535, -0.024518, 8.124779]], "positions": [[1.500589, 1.442794, 8.120447], [4.270724, 1.479738, 0.036287], [1.487812, 4.229743, 8.088492], [4.257947, 4.266687, 0.004333], [0.037743, -0.091762, 2.082903], [2.786363, 2.891655, 1.979493], [1.412719, 1.377935, 4.05943], [4.359764, 1.392249, 4.026127], [1.398772, 4.317233, 4.098652], [4.345816, 4.331546, 4.065349], [5.720793, 0.067244, 6.041876], [2.972173, 2.817827, 6.145287], [-0.0, -0.0, -0.0], [2.867, 2.867, 0.0], [0.012268, -0.012259, 4.06239], [2.879268, 2.854741, 4.06239], [2.887098, 0.007821, 2.031229], [0.108835, 2.963534, 2.031187], [2.871437, -0.03234, 6.093551], [-0.0843, 2.745948, 6.093592]]}}], "superlattice": {"thicknesses_A": {"Ba₀.₅Pb₀.₅Hf₀.₅Ti₀.₅O₃": 22.3, "PbZr₀.₇₅Ge₀.₂₅O₃": 26.6}, "atoms_held": [1, 3, 6, 8, 11, 14, 17, 20, 23, 26, 29, 31, 34, 36, 39, 42, 45, 48, 51, 53, 56, 59, 63, 66, 70, 73, 76, 79, 82, 85, 89, 92, 95, 98, 102, 105, 108, 111, 115, 118], "structure_before_relaxing_A": {"symbols": ["O", "O", "O", "O", "O", "O", "O", "O", "O", "O", "O", "O", "O", "O", "O", "O", "O", "O", "O", "O", "O", "O", "O", "O", "O", "O", "O", "O", "O", "O", "O", "O", "O", "Hf", "Hf", "Hf", "Ti", "Ti", "Ti", "Ti", "Ti", "Hf", "Hf", "Hf", "Ba", "Ba", "Ba", "Pb", "Pb", "Pb", "Ba", "Ba", "Pb", "Pb", "Pb", "O", "O", "O", "O", "O", "O", "O", "O", "O", "O", "O", "O", "O", "O", "O", "O", "O", "O", "O", "O", "O", "O", "O", "O", "O", "O", "O", "O", "O", "O", "O", "O", "O", "O", "O", "O", "O", "O", "O", "Zr", "Zr", "Zr", "Zr", "Zr", "Zr", "Zr", "Zr", "Zr", "Zr", "Ge", "Ge", "Ge", "Pb", "Pb", "Pb", "Pb", "Pb", "Pb", "Pb", "Pb", "Pb", "Pb", "Pb", "Pb", "Pb"], "cell": [[5.734, 0.0, 0.0], [0.0, 5.734, 0.0], [0.072145, -0.242518, 48.92967]], "positions": [[1.548198, 1.224794, 48.925338], [1.500589, 1.442794, 8.120447], [1.525124, 1.418276, 16.245226], [4.295259, 1.45522, 8.161066], [4.319794, 1.430702, 16.285845], [1.535421, 4.011743, 48.893383], [1.487812, 4.229743, 8.088492], [1.512347, 4.205225, 16.213271], [4.282482, 4.242169, 8.129112], [4.307017, 4.217651, 16.253891], [0.037743, 5.642238, 2.082903], [0.062278, 5.61772, 10.207682], [0.086813, 5.593202, 18.332461], [2.786363, 2.891655, 1.979493], [2.810898, 2.867137, 10.104272], [2.835433, 2.842619, 18.229051], [1.412719, 1.377935, 4.05943], [1.437254, 1.353417, 12.184209], [1.461789, 1.328899, 20.308988], [4.359764, 1.392249, 4.026127], [4.384299, 1.367731, 12.150906], [4.408834, 1.343213, 20.275685], [1.398772, 4.317233, 4.098652], [1.423307, 4.292715, 12.223431], [1.447842, 4.268197, 20.34821], [4.345816, 4.331546, 4.065349], [4.370351, 4.307028, 12.190128], [4.394886, 4.28251, 20.314907], [5.720793, 0.067244, 6.041876], [5.745328, 0.042726, 14.166655], [2.972173, 2.817827, 6.145287], [2.996708, 2.793309, 14.270066], [3.021243, 2.768791, 22.394845], [-0.0, 0.0, -0.0], [0.024535, -0.024518, 8.124779], [0.04907, -0.049036, 16.249558], [2.891535, 2.842482, 8.124779], [2.91607, 2.817964, 16.249558], [0.012268, -0.012259, 4.06239], [0.036803, -0.036777, 12.187169], [0.061338, -0.061295, 20.311948], [2.879268, 2.854741, 4.06239], [2.903803, 2.830223, 12.187169], [2.928338, 2.805705, 20.311948], [2.887098, 0.007821, 2.031229], [2.911633, -0.016697, 10.156008], [2.936168, -0.041215, 18.280787], [0.108835, 2.963534, 2.031187], [0.13337, 2.939016, 10.155966], [0.157905, 2.914498, 18.280745], [2.871437, 5.70166, 6.093551], [2.895972, -0.056858, 14.21833], [5.6497, 2.745948, 6.093592], [5.674235, 2.72143, 14.218371], [5.69877, 2.696912, 22.34315], [1.184352, 1.677823, 24.190588], [1.18579, 1.623948, 32.371058], [1.187228, 1.570073, 40.551528], [4.030921, 1.022399, 24.425158], [4.032359, 0.968524, 32.605628], [4.033797, 0.914649, 40.786098], [3.96309, 1.103292, 0.036898], [1.838741, 4.549814, 24.351363], [1.840179, 4.495939, 32.531833], [1.841617, 4.442064, 40.712303], [4.68531, 3.894391, 24.585933], [4.686748, 3.840516, 32.766403], [4.688186, 3.786641, 40.946873], [4.617479, 3.975284, 0.197673], [0.272928, 0.065476, 26.443688], [0.274366, 0.011601, 34.624158], [0.275804, -0.042274, 42.804628], [2.761692, 2.608546, 26.540625], [2.76313, 2.554671, 34.721095], [2.764568, 2.500796, 42.901565], [1.588818, 1.375083, 28.67559], [1.590256, 1.321208, 36.85606], [1.591694, 1.267333, 45.03653], [4.330987, 1.424958, 28.446693], [4.332425, 1.371083, 36.627163], [4.333863, 1.317208, 44.807633], [1.540113, 4.09338, 28.510297], [1.541551, 4.039505, 36.690767], [1.542989, 3.98563, 44.871237], [4.282282, 4.143256, 28.2814], [4.28372, 4.089381, 36.46187], [4.285158, 4.035506, 44.64234], [5.596734, 5.506738, 22.332832], [5.598172, 5.452863, 30.513302], [5.59961, 5.398988, 38.693772], [5.601048, 5.345113, 46.874242], [3.109408, 2.909792, 30.416366], [3.110846, 2.855917, 38.596836], [3.112284, 2.802042, 46.777306], [0.067831, -0.080893, 24.38826], [0.069269, -0.134768, 32.56873], [0.070707, -0.188643, 40.7492], [2.934831, 2.786107, 24.38826], [2.936269, 2.732232, 32.56873], [2.937707, 2.678357, 40.7492], [2.867, 2.867, -0.0], [0.06855, -0.107831, 28.478495], [0.069988, -0.161706, 36.658965], [0.071426, -0.215581, 44.839435], [2.93555, 2.759169, 28.478495], [2.936988, 2.705294, 36.658965], [2.938426, 2.651419, 44.839435], [2.904843, -0.004812, 26.491285], [2.906281, -0.058687, 34.671755], [2.907719, -0.112562, 42.852225], [0.094515, 2.752403, 26.538462], [0.095953, 2.698528, 34.718932], [0.097391, 2.644653, 42.899402], [2.964819, 5.577025, 22.285235], [2.966257, 5.52315, 30.465705], [2.967695, 5.469275, 38.646175], [2.969133, 5.4154, 46.826645], [5.776585, 2.765935, 30.418528], [5.778023, 2.71206, 38.598998], [5.779461, 2.658185, 46.779468]]}, "structure_after_relaxing_A": {"symbols": ["O", "O", "O", "O", "O", "O", "O", "O", "O", "O", "O", "O", "O", "O", "O", "O", "O", "O", "O", "O", "O", "O", "O", "O", "O", "O", "O", "O", "O", "O", "O", "O", "O", "Hf", "Hf", "Hf", "Ti", "Ti", "Ti", "Ti", "Ti", "Hf", "Hf", "Hf", "Ba", "Ba", "Ba", "Pb", "Pb", "Pb", "Ba", "Ba", "Pb", "Pb", "Pb", "O", "O", "O", "O", "O", "O", "O", "O", "O", "O", "O", "O", "O", "O", "O", "O", "O", "O", "O", "O", "O", "O", "O", "O", "O", "O", "O", "O", "O", "O", "O", "O", "O", "O", "O", "O", "O", "O", "O", "Zr", "Zr", "Zr", "Zr", "Zr", "Zr", "Zr", "Zr", "Zr", "Zr", "Ge", "Ge", "Ge", "Pb", "Pb", "Pb", "Pb", "Pb", "Pb", "Pb", "Pb", "Pb", "Pb", "Pb", "Pb", "Pb"], "cell": [[5.734, 0.0, 0.0], [0.0, 5.734, 0.0], [0.072145, -0.242518, 48.92967]], "positions": [[1.274641, 1.401894, 48.860963], [1.500589, 1.442794, 8.120447], [1.567319, 1.417259, 16.222375], [4.295259, 1.45522, 8.161066], [4.389725, 1.479056, 16.292158], [1.796305, 4.321073, 48.78677], [1.487812, 4.229743, 8.088492], [1.551083, 4.235103, 16.200536], [4.282482, 4.242169, 8.129112], [4.311375, 4.251316, 16.237187], [0.008788, 5.578295, 2.080902], [0.062278, 5.61772, 10.207682], [0.089693, 5.789367, 18.324763], [2.959098, 2.836824, 2.008045], [2.810898, 2.867137, 10.104272], [2.969523, 2.846162, 18.217706], [1.424337, 1.299023, 4.091097], [1.437254, 1.353417, 12.184209], [1.470716, 1.367192, 20.385777], [4.335577, 1.301277, 4.074255], [4.384299, 1.367731, 12.150906], [4.447994, 1.478316, 20.179408], [1.414005, 4.278458, 4.101355], [1.423307, 4.292715, 12.223431], [1.424914, 4.336909, 20.361493], [4.379979, 4.225371, 4.063176], [4.370351, 4.307028, 12.190128], [4.331845, 4.399493, 20.267383], [5.708869, -0.144525, 6.043372], [5.745328, 0.042726, 14.166655], [2.992934, 2.835161, 6.151997], [2.996708, 2.793309, 14.270066], [3.106555, 2.765496, 22.366156], [-0.002131, 0.017819, -0.018366], [0.024535, -0.024518, 8.124779], [0.031686, -0.097146, 16.238656], [2.891535, 2.842482, 8.124779], [2.8408, 2.818777, 16.243726], [-0.008581, 0.039669, 4.078447], [0.036803, -0.036777, 12.187169], [0.029587, -0.112015, 20.286575], [2.81252, 2.84244, 4.078503], [2.903803, 2.830223, 12.187169], [2.870306, 2.830341, 20.314704], [2.845473, -0.013819, 2.061677], [2.911633, -0.016697, 10.156008], [2.884078, -0.050325, 18.281808], [-0.163606, 3.058091, 2.095757], [0.13337, 2.939016, 10.155966], [-0.187786, 2.613904, 18.249808], [2.860711, 5.722553, 6.112332], [2.895972, -0.056858, 14.21833], [5.593458, 3.02954, 6.089332], [5.674235, 2.72143, 14.218371], [5.743417, 2.606114, 22.232784], [1.144761, 1.709, 24.291069], [1.18579, 1.623948, 32.371058], [1.213273, 1.54814, 40.549118], [4.008579, 1.029777, 24.497469], [4.032359, 0.968524, 32.605628], [4.046689, 0.914364, 40.7823], [4.031715, 1.118039, -0.104408], [1.821627, 4.570861, 24.295803], [1.840179, 4.495939, 32.531833], [1.851906, 4.440538, 40.675345], [4.654373, 3.930973, 24.553504], [4.686748, 3.840516, 32.766403], [4.702806, 3.778064, 40.89722], [4.61976, 3.974247, 0.045154], [0.214097, 0.099854, 26.433295], [0.274366, 0.011601, 34.624158], [0.276982, -0.2651, 42.794659], [2.716259, 2.652179, 26.583332], [2.76313, 2.554671, 34.721095], [2.855961, 2.537768, 42.874614], [1.533086, 1.396292, 28.666195], [1.590256, 1.321208, 36.85606], [1.640245, 1.24557, 44.940125], [4.277745, 1.404134, 28.406146], [4.332425, 1.371083, 36.627163], [4.343133, 1.288768, 44.768977], [1.528975, 4.104633, 28.544545], [1.541551, 4.039505, 36.690767], [1.590485, 3.991808, 44.863384], [4.242846, 4.154187, 28.341615], [4.28372, 4.089381, 36.46187], [4.354095, 3.994153, 44.648861], [5.584968, 5.841797, 22.270831], [5.579774, 5.639833, 30.505211], [5.59961, 5.398988, 38.693772], [5.683514, 5.286038, 46.852804], [3.051957, 2.86254, 30.424619], [3.110846, 2.855917, 38.596836], [3.1445, 2.757616, 46.699047], [0.061591, -0.110322, 24.357847], [0.069269, -0.134768, 32.56873], [0.077899, -0.163908, 40.73538], [2.919915, 2.811199, 24.462278], [2.936269, 2.732232, 32.56873], [2.936319, 2.685006, 40.732746], [2.853292, 2.839799, -0.121932], [0.057804, -0.196565, 28.47031], [0.069988, -0.161706, 36.658965], [0.09836, -0.125256, 44.82635], [2.928127, 2.751063, 28.507034], [2.936988, 2.705294, 36.658965], [2.938409, 2.660917, 44.785429], [2.95475, 0.017268, 26.533664], [2.906281, -0.058687, 34.671755], [2.901115, -0.098866, 42.834244], [0.141255, 2.62042, 26.520766], [0.095953, 2.698528, 34.718932], [-0.00102, 2.837967, 42.889929], [2.984144, 5.719236, 22.337412], [2.986563, 5.5333, 30.469143], [2.967695, 5.469275, 38.646175], [2.932274, 5.414737, 46.772244], [5.849353, 2.602888, 30.406475], [5.778023, 2.71206, 38.598998], [5.6859, 2.802045, 46.760085]]}}, "run_times": ["r²SCAN relaxation of a strained layer in the DFT code, 4 runs (20 atoms): 49 to 67 s each on 16 vCPUs (AMD EPYC).", "r²SCAN bands and permittivity of a strained layer in the DFT code, 2 runs (20 atoms): 136 to 157 s each on 16 vCPUs (AMD EPYC, Intel Xeon).", "r²SCAN, HSE06, dielectric-dependent hybrid and spin–orbit levels of a strained layer in the DFT code, 2 runs (20 atoms): 240 to 303 s each on 16 vCPUs (Intel Xeon).", "r²SCAN relaxation of the superlattice (120 atoms): 461 s on 16 vCPUs (Intel Xeon)."]}